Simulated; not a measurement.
{"formula": "N2S4O2", "space_group": "P-1", "property": "band gap", "method": {"name": "HSE06, without phonons or spin–orbit coupling, but for the values that name the coupling", "program": "dft", "known_error": ""}, "notes": ["HSE06's band edges were sought on its k-mesh, at points where the ground state's bands lie at or near their edges, and where its own levels pointed to a narrower gap. So a place that symmetry doesn't fix is usually taken from those bands, and is only rough.", "Coordinates of k are in the reciprocal axes of the conventional cell."], "values": {"band_gap_eV": 2.87, "gap_type": "indirect", "valence_top_at": "zone-boundary point k = (0.5, 0, 0)", "conduction_bottom_at": "zone-boundary point k = (0, 0.5, −0.5)", "least_direct_gap_eV": 3.28, "least_direct_gap_at": "near k = (0.09, −0.36, 0.41)", "band_gap_with_spin_orbit_eV": 2.87}, "structure": {"cell": {"a": 4.067, "b": 7.715, "c": 10.22, "alpha": 111.4, "beta": 92.95, "gamma": 101.88}, "sites": [["N", "2i", 0.1452, 0.1796, 0.221], ["N", "2i", 0.2207, 0.8501, 0.3714], ["S", "2i", -0.0065, 0.7925, 0.2144], ["S", "2i", 0.1185, 0.7515, 0.4749], ["S", "2i", 0.2711, 0.9783, 0.1396], ["S", "2i", 0.2596, 0.3605, 0.1887], ["O", "2i", 0.1952, 0.4018, 0.5716], ["O", "2i", 0.4854, 0.3512, 0.0801]], "relaxed_in": "r²SCAN+rVV10", "starting_structure": "a calculated one from the Materials Project"}, "ground_state": {"method": "r²SCAN+rVV10", "program": "dft", "energy_above_hull_meV_per_atom": 298, "band_gap_eV": 2.1, "magnetic_order": "none"}, "notes_on_the_results": {"notes": ["Spin–orbit coupling doesn't change the gap in r²SCAN on this structure, and so is taken not to change HSE06's."]}, "run_times": {"this_property": ["HSE06 single point with band energies (16 atoms, 48 k-points, bands at 5 k-points): 20 s on 16 vCPUs (AMD EPYC).", "r²SCAN single point, 2 runs (16 atoms): 9 s (36 k-points) and 21 s (160 k-points) on 4 vCPUs (AMD EPYC).", "r²SCAN single point with band energies, 2 runs (16 atoms, 36 k-points): 19 s (bands at 44 k-points) and 21 s (bands at 127 k-points) on 4 vCPUs.", "r²SCAN single point with band energies (16 atoms, 36 k-points, bands at 15 k-points): 2 s on one H100 GPU.", "r²SCAN+SOC single point with band energies (16 atoms, 36 k-points, with a search for the band edges over many further k-points): 14 s on 16 vCPUs (Intel Xeon).", "Together these used 14 vCPU-minutes and 2 s of an H100.", "Of these, the runs added for a study of the band edges with spin–orbit coupling (methods run: r²SCAN, r²SCAN+SOC) used 8.4 vCPU-minutes and 2 s of an H100.", "A calculation may also rest on runs that weren't added for it."]}}